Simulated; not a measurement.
{"formula": "Cu3VS4", "space_group": "P-43m", "property": "relaxed structure and ground state", "method": {"name": "r²SCAN+rVV10", "program": "dft", "in_general": "The crystal is relaxed with density functional theory in a plane-wave PAW code, using r²SCAN+rVV10, with spin. That is r²SCAN, a meta-GGA functional, with the nonlocal rVV10 term for dispersion forces. DFT starts from a learned potential's guess (PET-MAD or PET-OMat) where that lies near the starting structure, and from the starting structure too where the guess goes far. A few collinear magnetic orders are tried wherever a moment survives, and the relaxation keeps the starting symmetry unless such an order lowers it. All this is at 0 K, for perfectly ordered crystals, without zero-point energy, spin–orbit coupling or a Hubbard U."}, "values": {"volume_Å3_per_atom": 19.0, "density_g_per_cm3": 4.04, "formation_energy_eV_per_atom": -0.698, "cohesive_energy_eV_per_atom": 4.4, "band_gap_eV": 1.19, "least_direct_gap_eV": 1.55, "magnetic_order": "none"}, "structure": {"cell": {"a": 5.337}, "sites": [["Cu", "3c", 0, 0.5, 0.5], ["V", "1b", 0.5, 0.5, 0.5], ["S", "4e", 0.2613, 0.2613, 0.2613]], "relaxed_in": "r²SCAN+rVV10", "starting_structure": "a measured one from the Crystallography Open Database", "before_relaxation": {"space_group": "P-43m", "cell": {"a": 5.391}, "sites": [["Cu", "3c", 0, 0.5, 0.5], ["V", "1b", 0.5, 0.5, 0.5], ["S", "4e", 0.2628, 0.2628, 0.2628]]}}, "measured": ["Measured at an unlisted temperature: a = 5.391 Å (Trojer, American Mineralogist 51, 890, 1966; COD 9000142). The relaxed volume is 3.0% smaller. In the measured cell, the relaxed fractional coordinates put every atom within 0.02 Å of its measured place."], "notes_on_the_results": {"notes": ["Relaxed Cu₃VS₄: space group P-43m, 8 atoms in the primitive cell, 19.00 Å³ per atom, 4.04 g/cm³", "Neighbours: Cu has 4 S at 2.28 Å and 2 V at 2.67 Å [CuS₄ tetrahedron, angles 105 to 112°]. V has 4 S at 2.21 Å and 6 Cu at 2.67 Å [VS₄ tetrahedron]. S has 1 V at 2.21 Å and 3 Cu at 2.28 Å. The shortest Cu–Cu distance is 3.77 Å.", "Formation energy: −0.698 eV per atom, from fcc Cu (space group Fm-3m), bcc V (space group Im-3m) and orthorhombic S₈ (space group Fddd).", "Magnetism: no moments survive from a start with parallel spins.", "Band gap (r²SCAN+rVV10): 1.19 eV, indirect, from R to X. The least direct gap is 1.55 eV, at a point near k = (0.5, 0.5, 0.18). Here k is in the reciprocal axes of the conventional cell."]}, "run_times": {"this_calculation": ["r²SCAN+rVV10 single point, 2 runs (8 atoms): 6 s (256 k-points) and 12 s (54 k-points, spin-polarised) on 4 vCPUs (AMD EPYC).", "r²SCAN+rVV10 relaxation (8 atoms, 54 k-points, 4 steps): 15 s on 4 vCPUs (AMD EPYC).", "r²SCAN+rVV10 single point with band energies, 3 runs (8 atoms, 54 k-points): from 5 s (bands at 7 k-points) to 8 s (bands at 36 k-points) on 4 vCPUs (AMD EPYC), summing to 20 s.", "Together these used 3.5 vCPU-minutes."]}}